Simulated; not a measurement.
{"material": "amorphous SiO₂/largely crystalline HfO₂ with an oxide layer of 75% Ta and 25% Sr", "family": "dipole layers between amorphous silica and largely crystalline hafnia", "design": {"dopant": "Ta", "codopant": "Sr", "share": 25}, "added_cations_1e14_per_cm2": {"Sr": 1.81, "Ta": 5.44}, "method": "Learned potentials made this structure. NEP89 quenched the two films, and PET-MAD relaxed them, and then, with every mass set to 25 u, melted the middle of the stack at 5000 K, held it at 3200 K for 4.5 ps, cooled it to 1400 K in 9 ps and then to 100 K, and relaxed it. r²SCAN at 500 eV (PAW, Γ point, dipole correction) then relaxed it for up to 12 steps, towards 0.12 eV/Å. Atoms tagged 0 stayed where the potentials put them, and those tagged 2 moved as one body. The undoped stacks' and crystalline oxides' values were calculated beforehand in the DFT code, with the same PAW files. A threshold shift is the vacuum step of a blank, which is the same stack with a layer of HfO₂, less this stack's.", "check_against_measurements": "This method missed its check: for six elements, differences between mean shifts were 0.32 V off, where 0.25 was allowed and predicting no change gives 0.44. That supports a large change's direction, and not its size. The other quantities are unchecked. Measured with Sr alone, in other stacks: the most negative of five caps of unknown dose (Kirsch et al., Applied Physics Letters, 2008), whose shifts were 0.25 to 0.6 V in size (Sivasubramani et al., VLSI Symposium 2007).", "limits": "There is no silicon channel, gate metal or fixed charge, and the layer was put at the interface by hand. The potentials have no explicit long-range electrostatics. PET-MAD's energies favour large dipoles more than r²SCAN's do, so it probably exaggerates differences between layers. The slab's free faces can set its gap. The melt's height is fixed by an assumed volume for each oxide, which the added thickness mostly repeats.", "note": "This is one small glass. Its step scatters from glass to glass by 0.6 to 1.2 V, depending on the layer, so only the mean of many is a prediction. A state's shares are as the DFT code divides it among the atoms, and another division would give other shares.", "zero_of_the_shifts": "The blank only adds HfO₂ to HfO₂, which should shift nothing, yet its vacuum step lies 0.26 ± 0.05 V from that of the stack with no layer, for an unknown cause. So the zero of these shifts is unsure by about that much, and those from the blank were mostly more negative than the measured ones.", "threshold_shift_of_all_cells_V": {"mean": -0.465, "standard_error": 0.065, "cells": 127, "mean_from_the_stack_with_no_layer": -0.205}, "r2SCAN": {"vacuum_step_hafnia_less_silica_eV": -0.244, "slab_gap_eV": 3.791, "highest_filled_state_shares": {"O": 0.92, "Si": 0.0, "Hf": 0.07, "Sr": 0.0, "Ta": 0.01}, "lowest_empty_state_shares": {"O": 0.34, "Si": 0.0, "Hf": 0.12, "Sr": 0.0, "Ta": 0.53}, "threshold_shift_V": -0.722, "largest_force_left_eV_per_angstrom": 0.092, "dopants": {"Sr": {"effective_coordination_number": 3.8, "oxygen_bond_angstrom": 2.48, "share_of_its_oxygens_on_Si": 0.62, "share_of_its_oxygens_on_Hf": 0.12}, "Ta": {"effective_coordination_number": 4.7, "oxygen_bond_angstrom": 1.92, "share_of_its_oxygens_on_Si": 0.19, "share_of_its_oxygens_on_Hf": 0.7}}, "Si_O_Si_bridges": 43, "oxygens_on_one_Si": 10, "O_O_bonds": 0}, "HSE06_on_that_structure": {"vacuum_step_hafnia_less_silica_eV": -0.297, "slab_gap_eV": 4.865}, "structure_from_the_learned_potentials": {"cell_angstrom": [10.5, 10.5, 29.0], "elements": "O Si Si Si O O O Si O O O O O O O Si O O Si Si O O Si O O Si O O Si O Si O Si O Si O O O Si O O O O O Si Si O O O Si O O O O Si O O Si O O O O O Si O Si O Si Si Si O O O O Hf O O O Hf Hf O Hf O Hf Hf O O Hf O O O O Hf O O O O Hf Hf O O O Hf O O Hf O O O O Hf O Hf Hf O O Hf Hf Hf O O O O O O O O O Hf O O Hf Hf Hf Hf O O O O Hf O O O O Sr O O Ta O O O O Ta O O O O O O Ta O Ta O O Ta Sr O O Ta", "tags": "0001010110010101001110110111000101111000000100001001010101111010110001011212121111122222121211121222222211212221121212112122121111212212112221111111111111111111111111111", "positions_angstrom": [[7.743, 0.365, 5.346], [9.655, 6.299, 7.965], [7.18, 1.645, 6.221], [8.546, 6.372, 10.772], [1.966, 5.513, 5.548], [2.652, 3.729, 9.543], [10.245, 7.582, 7.18], [2.211, 9.476, 10.147], [1.546, 0.424, 10.609], [6.762, 8.245, 5.152], [7.498, 1.3, 7.799], [9.762, 10.124, 9.747], [8.402, 5.485, 7.314], [5.375, 8.88, 12.944], [0.429, 5.288, 7.886], [9.495, 0.917, 13.217], [3.124, 0.401, 6.572], [3.268, 7.054, 7.31], [1.679, 7.176, 11.929], [2.271, 4.246, 11.059], [5.666, 3.831, 10.311], [9.973, 4.476, 5.594], [5.586, 5.384, 10.607], [6.998, 6.178, 10.555], [5.882, 6.712, 7.139], [9.95, 6.856, 14.134], [8.613, 7.981, 11.332], [7.237, 9.981, 9.915], [1.796, 0.036, 7.442], [5.55, 1.588, 6.022], [4.544, 6.226, 7.897], [1.351, 8.237, 10.726], [3.195, 3.532, 7.989], [9.396, 6.682, 9.457], [9.825, 3.367, 11.417], [9.087, 4.844, 11.27], [0.885, 3.686, 11.64], [1.057, 1.199, 8.337], [6.973, 10.341, 8.348], [4.412, 6.795, 5.012], [4.245, 4.676, 7.515], [9.366, 8.758, 5.16], [4.045, 2.17, 8.098], [3.402, 3.588, 12.03], [7.913, 9.271, 5.741], [8.308, 4.665, 5.917], [7.144, 5.593, 5.113], [2.264, 9.379, 8.488], [9.223, 2.462, 12.638], [2.872, 6.86, 5.733], [5.365, 10.351, 7.99], [4.696, 6.263, 9.503], [7.734, 9.245, 7.389], [3.668, 9.542, 10.906], [6.051, 6.814, 5.527], [9.917, 2.286, 10.15], [7.751, 3.126, 5.891], [8.61, 9.55, 10.793], [9.829, 3.385, 15.125], [2.813, 7.924, 12.826], [0.323, 6.815, 12.756], [1.903, 3.441, 6.977], [8.438, 6.06, 14.063], [0.908, 4.65, 6.454], [2.228, 5.854, 11.165], [3.892, 9.145, 12.54], [0.64, 10.018, 6.471], [0.274, 8.526, 5.98], [4.538, 0.976, 7.14], [0.243, 0.946, 9.732], [1.712, 7.989, 5.342], [8.746, 10.449, 12.123], [3.152, 4.574, 16.49], [2.282, 5.867, 22.167], [10.347, 2.167, 19.71], [10.255, 2.372, 21.96], [5.648, 7.721, 20.217], [2.283, 9.368, 22.17], [4.692, 2.506, 19.891], [7.24, 4.191, 18.171], [5.633, 7.467, 17.053], [9.701, 9.727, 16.097], [8.526, 2.789, 18.864], [3.748, 9.366, 23.567], [6.413, 0.624, 22.465], [7.528, 2.375, 22.168], [5.0, 5.873, 21.983], [6.413, 7.622, 22.465], [2.707, 7.439, 16.518], [5.043, 0.62, 23.94], [9.677, 8.36, 14.566], [7.859, 4.124, 23.984], [7.489, 0.93, 18.746], [3.694, 4.244, 20.171], [0.976, 3.797, 20.2], [7.525, 9.373, 22.17], [2.409, 5.228, 14.017], [3.748, 2.366, 23.567], [9.005, 2.372, 23.548], [10.297, 7.622, 23.914], [7.857, 0.625, 23.983], [10.254, 5.871, 21.96], [3.747, 5.867, 23.565], [5.0, 9.372, 21.984], [8.551, 8.382, 19.541], [2.525, 0.699, 17.953], [2.6, 7.616, 23.983], [0.368, 8.936, 17.896], [2.6, 4.117, 23.983], [5.044, 7.618, 23.94], [1.168, 0.617, 22.448], [6.262, 4.016, 20.215], [10.215, 9.457, 19.886], [1.168, 4.117, 22.445], [3.218, 9.233, 18.526], [2.6, 0.616, 23.988], [4.587, 2.996, 16.547], [9.005, 5.871, 23.547], [1.224, 4.235, 15.528], [3.623, 0.782, 19.78], [10.299, 4.118, 23.916], [8.55, 0.248, 17.308], [10.296, 0.622, 23.916], [5.044, 4.12, 23.941], [3.312, 2.657, 18.238], [5.001, 2.374, 21.984], [1.95, 2.619, 14.588], [8.752, 5.166, 17.192], [4.806, 9.598, 19.864], [1.219, 7.997, 20.2], [2.283, 2.366, 22.169], [5.1, 5.754, 19.849], [1.168, 7.618, 22.445], [9.004, 9.371, 23.548], [2.118, 4.487, 18.714], [7.527, 5.872, 22.168], [8.95, 0.58, 20.063], [5.221, 4.776, 17.744], [7.858, 7.621, 23.982], [6.413, 4.122, 22.466], [10.253, 9.372, 21.96], [0.974, 0.538, 20.419], [6.095, 0.734, 20.359], [0.975, 6.1, 18.292], [4.57, 1.874, 10.75], [7.046, 6.09, 18.922], [0.62, 0.661, 13.285], [4.103, 4.771, 13.552], [0.693, 1.265, 18.138], [4.914, 6.065, 14.885], [8.222, 8.197, 16.73], [5.932, 2.284, 18.104], [1.8, 7.728, 18.34], [6.269, 9.639, 18.435], [3.355, 0.016, 13.327], [8.979, 0.511, 14.678], [3.532, 1.18, 16.189], [3.47, 6.394, 18.729], [6.983, 3.726, 16.059], [4.203, 6.337, 16.65], [5.035, 5.677, 12.136], [8.562, 4.62, 15.464], [0.919, 3.681, 17.367], [1.228, 10.352, 15.879], [7.257, 7.927, 18.28], [6.72, 7.893, 14.526], [4.731, 3.3, 14.533], [0.046, 5.89, 15.284], [2.086, 0.804, 14.507]]}, "structure_after_r2SCAN": {"cell_angstrom": [10.5, 10.5, 29.0], "elements": "O Si Si Si O O O Si O O O O O O O Si O O Si Si O O Si O O Si O O Si O Si O Si O Si O O O Si O O O O O Si Si O O O Si O O O O Si O O Si O O O O O Si O Si O Si Si Si O O O O Hf O O O Hf Hf O Hf O Hf Hf O O Hf O O O O Hf O O O O Hf Hf O O O Hf O O Hf O O O O Hf O Hf Hf O O Hf Hf Hf O O O O O O O O O Hf O O Hf Hf Hf Hf O O O O Hf O O O O Sr O O Ta O O O O Ta O O O O O O Ta O Ta O O Ta Sr O O Ta", "tags": "0001010110010101001110110111000101111000000100001001010101111010110001011212121111122222121211121222222211212221121212112122121111212212112221111111111111111111111111111", "positions_angstrom": [[7.743, 0.365, 5.346], [9.655, 6.299, 7.965], [7.18, 1.645, 6.221], [8.579, 6.473, 10.747], [1.966, 5.513, 5.548], [2.656, 3.775, 9.525], [10.245, 7.582, 7.18], [2.222, 9.576, 10.127], [1.539, 0.505, 10.607], [6.762, 8.245, 5.152], [7.498, 1.3, 7.799], [9.752, 10.211, 9.736], [8.402, 5.485, 7.314], [5.42, 9.178, 12.832], [0.429, 5.288, 7.886], [9.471, 1.079, 13.161], [3.124, 0.401, 6.572], [3.268, 7.054, 7.31], [1.742, 7.291, 11.887], [2.294, 4.366, 11.02], [5.739, 3.909, 10.262], [9.973, 4.476, 5.594], [5.659, 5.463, 10.539], [7.055, 6.267, 10.401], [5.882, 6.712, 7.139], [9.989, 7.165, 14.038], [8.621, 8.071, 11.314], [7.234, 10.011, 9.91], [1.796, 0.036, 7.442], [5.55, 1.588, 6.022], [4.544, 6.226, 7.897], [1.372, 8.349, 10.707], [3.195, 3.532, 7.989], [9.461, 6.748, 9.448], [9.847, 3.487, 11.37], [9.103, 4.96, 11.268], [0.906, 3.807, 11.601], [1.057, 1.199, 8.337], [6.973, 10.341, 8.348], [4.412, 6.795, 5.012], [4.245, 4.676, 7.515], [9.366, 8.758, 5.16], [4.045, 2.17, 8.098], [3.455, 3.775, 11.983], [7.913, 9.271, 5.741], [8.308, 4.665, 5.917], [7.144, 5.593, 5.113], [2.264, 9.379, 8.488], [9.182, 2.597, 12.555], [2.872, 6.86, 5.733], [5.365, 10.351, 7.99], [4.697, 6.31, 9.487], [7.734, 9.245, 7.389], [3.698, 9.692, 10.825], [6.051, 6.814, 5.527], [9.954, 2.39, 10.111], [7.751, 3.126, 5.891], [8.612, 9.636, 10.785], [9.854, 3.702, 14.957], [2.905, 8.062, 12.742], [0.354, 7.004, 12.673], [1.903, 3.441, 6.977], [8.469, 6.415, 13.942], [0.908, 4.65, 6.454], [2.246, 5.978, 11.074], [3.915, 9.337, 12.456], [0.64, 10.018, 6.471], [0.274, 8.526, 5.98], [4.538, 0.976, 7.14], [0.244, 1.02, 9.732], [1.712, 7.989, 5.342], [8.726, 10.567, 12.093], [3.2, 4.917, 16.28], [2.305, 6.264, 21.991], [10.341, 2.564, 19.557], [10.278, 2.768, 21.784], [5.663, 8.115, 20.008], [2.306, 9.764, 21.994], [4.706, 2.889, 19.737], [7.266, 4.573, 18.019], [5.653, 7.83, 16.864], [9.727, 10.028, 16.013], [8.533, 3.154, 18.699], [3.771, 9.763, 23.391], [6.436, 1.02, 22.289], [7.551, 2.771, 21.992], [5.023, 6.269, 21.807], [6.436, 8.018, 22.29], [2.712, 7.79, 16.361], [5.066, 1.017, 23.764], [9.795, 8.681, 14.452], [7.881, 4.52, 23.808], [7.508, 1.305, 18.611], [3.715, 4.629, 19.999], [0.991, 4.181, 20.028], [7.548, 9.77, 21.994], [2.415, 5.518, 13.822], [3.771, 2.762, 23.391], [9.028, 2.768, 23.372], [10.32, 8.018, 23.739], [7.88, 1.021, 23.807], [10.276, 6.267, 21.784], [3.77, 6.263, 23.389], [5.023, 9.768, 21.808], [8.545, 8.775, 19.395], [2.501, 1.077, 17.829], [2.623, 8.012, 23.808], [0.381, 9.293, 17.762], [2.623, 4.513, 23.807], [5.066, 8.014, 23.764], [1.191, 1.013, 22.272], [6.279, 4.402, 20.041], [10.221, 9.856, 19.725], [1.191, 4.513, 22.269], [3.218, 9.611, 18.373], [2.623, 1.013, 23.812], [4.614, 3.334, 16.422], [9.028, 6.267, 23.372], [1.245, 4.526, 15.337], [3.641, 1.171, 19.622], [10.321, 4.515, 23.74], [8.594, 0.542, 17.236], [10.318, 1.018, 23.74], [5.066, 4.517, 23.765], [3.326, 3.028, 18.078], [5.024, 2.77, 21.808], [1.963, 2.89, 14.398], [8.795, 5.5, 17.06], [4.808, 9.99, 19.696], [1.243, 8.385, 20.046], [2.306, 2.762, 21.993], [5.116, 6.138, 19.682], [1.19, 8.014, 22.269], [9.027, 9.768, 23.372], [2.131, 4.86, 18.557], [7.55, 6.268, 21.992], [8.961, 0.974, 19.94], [5.238, 5.153, 17.582], [7.881, 8.018, 23.806], [6.436, 4.519, 22.29], [10.276, 9.768, 21.784], [1.005, 0.92, 20.224], [6.106, 1.12, 20.189], [0.978, 6.468, 18.166], [4.637, 1.991, 10.854], [7.056, 6.476, 18.754], [0.593, 0.86, 13.237], [4.145, 5.045, 13.468], [0.672, 1.671, 17.976], [4.923, 6.411, 14.72], [8.248, 8.52, 16.591], [5.958, 2.658, 17.95], [1.818, 8.085, 18.199], [6.261, 10.03, 18.259], [3.335, 0.208, 13.211], [8.891, 0.749, 14.61], [3.537, 1.516, 16.052], [3.489, 6.769, 18.556], [7.019, 4.086, 15.914], [4.213, 6.693, 16.492], [5.159, 5.827, 12.057], [8.604, 4.957, 15.328], [0.974, 4.05, 17.19], [1.249, 10.705, 15.814], [7.251, 8.313, 18.143], [6.78, 8.253, 14.437], [4.79, 3.576, 14.413], [0.072, 6.195, 15.19], [2.113, 1.077, 14.409]]}, "run_times": ["melt and quench of 2 cells with the learned potential PET-MAD, 64 runs (169 atoms): 2,132 to 3,980 s each on 4 vCPUs (AMD EPYC, Intel Xeon).", "r²SCAN relaxation, 128 runs (169 atoms): 130 to 752 s each on 16 vCPUs (AMD EPYC, Intel Xeon).", "HSE06 single point, 4 runs (169 atoms): 419 to 652 s each on 16 vCPUs (AMD EPYC)."]}